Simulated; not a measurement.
{"formula": "Cu3MnSe2S2", "space_group": "C2", "property": "phonon spectrum", "method": {"name": "harmonic phonons by finite displacements in r²SCAN", "program": "The DFT code for the forces and phonopy 4.13 for the dynamical matrices, with our own scripts for the force constants, their interpolation and the sums", "known_error": "In our tests on crystals that r²SCAN makes magnetic metals, the highest optical frequency at Γ, without any longitudinal shift, was typically 4% from the measured one and at worst 19% (12 crystals), but it gave a stable ferromagnet (hcp Co) a large imaginary mode in two programs. Those tests had phonopy's usual interpolation, and not this one, which hasn't been tested against measurement. It's least sure for the softest sound waves, which it can make too stiff or too soft, and so for the displacements, above all in layers, chains or molecules."}, "notes": ["The force constants are from frozen waves at 6 distinct wavevectors, on a superlattice that is at least 10 Å across.", "The electrons are smeared by 0.15 eV, which weakens any anomaly that comes from the Fermi surface.", "The sums over the modes are given whether or not the crystal survives to each temperature, and leave out anharmonicity, thermal expansion, the electrons' part and the spins' part.", "The forces are those of its calculated ferrimagnetic order at 0 K.", "The k-points can move a metal's low modes far: in our tests a denser mesh raised one by half in one metal, and made a large imaginary one real in another.", "An instability that the Fermi surface causes between the calculated wavevectors could be missed, as could a weak one to a uniform strain.", "The Debye temperature is that of a Debye spectrum with the same mean frequency, and can lie far from the usual one, which rests on the sound waves.", "Wavevectors q are in the reciprocal axes of the conventional cell.", "The remaining notes are on the crystal's structure and ground state.", "Without a U, r²SCAN can turn an insulating sulfide or selenide with moments into a metal, as r²SCAN did GaV₄S₈ in our tests, though most such metals had no gap in HSE06 either.", "r²SCAN can give a metal moments that are too large, or that the real one lacks, and can choose the wrong order."], "values": {"has_imaginary_modes": false, "highest_frequency_cm-1": 345, "optical_frequencies_at_gamma_cm-1": [69, 71, 71, 76, 77, 81, 164, 167, 186, 187, 191, 192, 194, 200, 250, 279, 284, 291, 298, 315, 343], "frequencies_at_zone_boundary_cm-1": {"q = (1/2, 1/2, 0)": [43, 55, 59, 60, 66, 70, 80, 86, 123, 137, 156, 172, 182, 188, 190, 195, 199, 246, 281, 284, 286, 291, 312, 340], "q = (0, 0, 1/2)": [45, 54, 57, 62, 66, 71, 80, 83, 122, 135, 160, 169, 184, 189, 190, 196, 198, 244, 279, 286, 287, 290, 318, 337], "q = (1, 0, 1/2)": [45, 52, 61, 61, 64, 70, 76, 87, 131, 135, 156, 158, 187, 187, 195, 195, 199, 246, 276, 281, 290, 297, 309, 341], "q = (1/2, 1/2, 1/2)": [49, 52, 54, 57, 59, 62, 73, 85, 144, 148, 151, 158, 189, 190, 197, 198, 208, 247, 284, 286, 292, 293, 312, 342], "q = (1, 0, 0)": [54, 55, 57, 59, 69, 73, 73, 81, 115, 127, 169, 177, 189, 192, 193, 195, 201, 247, 278, 285, 289, 290, 308, 345]}, "dispersion_cm-1": {"(ζ, 0, 0)": {"ζ = 0": [0, 0, 0, 69, 71, 71, 76, 77, 81, 164, 167, 186, 187, 191, 192, 194, 200, 250, 279, 284, 291, 298, 315, 343], "ζ = 1/4*": [17, 17, 31, 69, 70, 70, 75, 76, 81, 163, 167, 182, 188, 191, 192, 195, 199, 249, 279, 284, 291, 297, 314, 343], "ζ = 1/2*": [33, 33, 59, 67, 68, 70, 74, 76, 82, 158, 168, 177, 189, 191, 192, 196, 199, 248, 278, 284, 290, 295, 312, 344], "ζ = 3/4*": [46, 46, 63, 63, 69, 72, 73, 80, 95, 143, 169, 176, 189, 192, 193, 195, 200, 247, 278, 285, 290, 292, 309, 345], "ζ = 1": [54, 55, 57, 59, 69, 73, 73, 81, 115, 127, 169, 177, 189, 192, 193, 195, 201, 247, 278, 285, 289, 290, 308, 345]}, "(0, ζ, 0)": {"ζ = 0": [0, 0, 0, 69, 71, 71, 76, 77, 81, 164, 167, 186, 187, 191, 192, 194, 200, 250, 279, 284, 291, 298, 315, 343], "ζ = 1/4*": [31, 32, 56, 66, 67, 72, 73, 79, 87, 158, 160, 182, 185, 190, 191, 194, 199, 248, 279, 284, 290, 296, 314, 342], "ζ = 1/2*": [49, 52, 54, 58, 69, 73, 79, 87, 118, 146, 148, 175, 182, 189, 189, 194, 199, 246, 282, 283, 288, 291, 311, 341], "ζ = 3/4*": [49, 51, 62, 62, 68, 72, 74, 82, 126, 135, 158, 175, 185, 190, 191, 195, 200, 246, 281, 285, 287, 288, 310, 343], "ζ = 1": [54, 55, 57, 59, 69, 73, 73, 81, 115, 127, 169, 177, 189, 192, 193, 195, 201, 247, 278, 285, 289, 290, 308, 345]}, "(0, 0, ζ)": {"ζ = 0": [0, 0, 0, 69, 71, 71, 76, 77, 81, 164, 167, 186, 187, 191, 192, 194, 200, 250, 279, 284, 291, 298, 315, 343], "ζ = 1/8*": [13, 18, 37, 67, 70, 72, 72, 77, 84, 162, 166, 182, 187, 190, 193, 194, 199, 249, 279, 284, 291, 297, 316, 342], "ζ = 1/4*": [26, 35, 63, 66, 70, 72, 74, 78, 86, 156, 163, 176, 186, 190, 193, 195, 199, 247, 279, 283, 290, 295, 317, 340], "ζ = 3/8*": [38, 49, 59, 62, 67, 74, 77, 85, 104, 147, 160, 171, 185, 189, 191, 196, 199, 245, 279, 285, 288, 292, 317, 338], "ζ = 1/2": [45, 54, 57, 62, 66, 71, 80, 83, 122, 135, 160, 169, 184, 189, 190, 196, 198, 244, 279, 286, 287, 290, 318, 337]}}, "density_of_states": {"bin_width_cm-1": 20, "percent_of_modes": [0, 2, 11, 17, 4, 1, 2, 8, 5, 19, 2, 0, 4, 2, 15, 4, 0, 4]}, "mean_frequency_cm-1": 171, "mean_frequency_by_element_cm-1": {"Cu": 133, "Mn": 187, "Se": 143, "S": 248}, "debye_temperature_of_the_mean_frequency_K": 328, "widest_gap_cm-1": 36, "branch_groups": [{"branches": 17, "range_cm-1": [0, 208], "kinetic_energy_percent": {"Cu": 48, "Se": 33, "Mn": 10}}, {"branches": 1, "range_cm-1": [244, 250], "kinetic_energy_percent": {"Mn": 61, "Se": 38}}, {"branches": 4, "range_cm-1": [276, 298], "kinetic_energy_percent": {"S": 79, "Cu": 19}}, {"branches": 1, "range_cm-1": [308, 318], "kinetic_energy_percent": {"S": 65, "Mn": 29}}, {"branches": 1, "range_cm-1": [337, 345], "kinetic_energy_percent": {"S": 65, "Mn": 34}}], "zero_point_energy_meV_per_atom": 31.8, "vibrational_free_energy_meV_per_atom": {"50 K": 31, "100 K": 26, "200 K": 5, "298 K": -27, "600 K": -167, "1000 K": -411}, "vibrational_entropy_J_per_K_mol_atoms": {"50 K": 5.3, "100 K": 13.4, "200 K": 26.4, "298 K": 35.4, "600 K": 52.2, "1000 K": 64.8}, "isochoric_heat_capacity_J_per_K_mol_atoms": {"50 K": 8.3, "100 K": 15.5, "200 K": 21.5, "298 K": 23.2, "600 K": 24.5, "1000 K": 24.8}, "isochoric_specific_heat_at_298_K_J_per_g_K": 0.398, "mean_on_site_force_constant_N_per_m": {"Cu": 86, "Mn": 145, "Se": 117, "S": 132}, "rms_displacement_along_one_axis_at_298_K_Å": {"Cu": 0.139, "Mn": 0.125, "Se": 0.123, "S": 0.125}, "rms_displacement_along_one_axis_at_0_K_Å": {"Cu": 0.053, "Mn": 0.05, "Se": 0.046, "S": 0.055}, "rms_displacement_by_axis_at_298_K_Å": {"Cu": {"a": 0.14, "b": 0.138, "c": 0.138}, "Mn": {"a": 0.124, "b": 0.126, "c": 0.124}, "Se": {"a": 0.123, "b": 0.123, "c": 0.122}, "S": {"a": 0.126, "b": 0.125, "c": 0.125}}}, "structure": {"cell": {"a": 11.989, "b": 5.371, "c": 5.378, "beta": 116.59}, "sites": [["Cu", "2a", 0, 0, 0], ["Cu", "4c", 0.25, 0.4761, 0.2721], ["Mn", "2b", 0, 0.455, 0.5], ["Se", "4c", 0.1256, 0.727, 0.8768], ["S", "4c", 0.1262, 0.2247, 0.3748]], "relaxed_in": "r²SCAN", "starting_structure": "a calculated one from the Open Quantum Materials Database"}, "ground_state": {"method": "r²SCAN", "program": "dft", "energy_above_hull_meV_per_atom": 40, "magnetic_order": "ferrimagnetic"}, "notes_on_the_results": {"notes": ["For the interpolation, each force constant is shared among its pair's periodic images, with weights that fall as the seventh power of their distance, and the shares are then adjusted to meet Born and Huang's conditions of rotational invariance and zero stress. That leaves the modes at the superlattice's own wavevectors as they were calculated.", "The zone's boundary is listed only where a wave doubles the cell. The softest mode there has 51% of its kinetic energy on Cu and 37% on Se. Cu moves furthest.", "The dispersion's lines are in the reciprocal axes of the conventional cell, and run from Γ up to the wave that doubles the primitive cell. A point with * is interpolated, which is least sure for the lowest branches, and can make a real mode imaginary, or an imaginary one real."]}, "run_times": {"this_property": ["r²SCAN single point, 114 runs (spin-polarised): from 26 s (8 atoms, 600 k-points) to 4.4 min (16 atoms, 300 k-points) on 16 vCPUs, summing to 3.9 h.", "phonopy, phonon spectrum and thermal properties from given force constants (8 atoms): 2 s on 4 vCPUs (AMD EPYC).", "phonopy, phonon spectrum and thermal properties from given force constants (8 atoms): 3 s on 1 vCPU (Intel Xeon).", "phonopy, phonon density of states from given force constants (8 atoms): 1 s on 1 vCPU (Intel Xeon).", "phonopy, phonon dispersion from given force constants (8 atoms): 1 s on 1 vCPU (Intel Xeon).", "Together these used 62 vCPU-hours."]}}